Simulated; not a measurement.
{"formula": "YTaCo", "space_group": "P4/nmm", "property": "orbital make-up of the electronic states", "method": {"name": "r²SCAN, with Löwdin's projections of the states", "program": "our DFT code", "known_error": "In our tests on 61 crystals, our DFT code and VASP agreed within 0.05 eV on a centre and 1 point on a share nine times in ten, but another choice of orbitals often changes a share by 10 to 60% of itself, and typically moves a centre by 0.1 eV, or by 0.3 for an early metal's d and 0.7 for a metal's p."}, "notes": ["Our DFT code projects the states on free atoms' orbitals, made orthogonal by Löwdin's method, and our own script averages over energy, so counts and shares are approximate.", "A shell's centre is the mean energy of the middle 80% of its filled states, over all its element's atoms, and its marks are the means around their 10% and 90% points. Its count includes its share of the bonds, so a formally empty shell has one too.", "Energies are from the Fermi level, and states are counted down to −12 eV, or −17 for Y 4d and Ta 5d. A shell may have gaps between its marks, so its centre is a mean and needn't be a level. Weight in a distant band can pull a mark far out, and the centre too.", "Densities of states are of both spins, and are converged to about 5%, except beside narrow peaks and in dips. Those at the Fermi level are averaged over about 0.1 eV, so beside a steep edge they take in its tail.", "The rest of the states lies in shells that aren't named, such as most elements' outer s, or in no orbital, as between the atoms. Most metals' empty p shells aren't projected on, so their neighbours' counts and shares take in part of that weight.", "The d shell of Y is wide enough to take in part of the neighbours' states, so its weight in the filled states and at the Fermi level can be too high.", "These states are calculated without spin–orbit coupling, which would split Ta 5d.", "The remaining notes are on the crystal's structure and ground state.", "r²SCAN puts the magnetic metals Cr, Fe and Co too low in energy beside many of their compounds, so one that has been made can seem unstable, most of all where that element is among its competing phases."], "structure": {"origin_choice": 2, "cell": {"a": 4.357, "c": 6.262}, "sites": [["Y", "2c", 0.25, 0.25, 0.3749], ["Ta", "2a", 0.75, 0.25, 0], ["Co", "2c", 0.25, 0.25, 0.8182]], "relaxed_in": "r²SCAN", "starting_structure": "a calculated one from the Alexandria database"}, "values": {"filled_shells": {"Y 4d": {"electrons_per_atom": 2.1, "centre_eV": -1.6, "lower_mark_eV": -3.7, "upper_mark_eV": -0.2}, "Ta 5d": {"electrons_per_atom": 4.1, "centre_eV": -2.31, "lower_mark_eV": -3.8, "upper_mark_eV": -0.5}, "Co 3d": {"electrons_per_atom": 7.9, "centre_eV": -1.97, "lower_mark_eV": -3.1, "upper_mark_eV": -1.0}}, "states_at_the_fermi_level_per_eV_per_atom": 0.82, "mean_states_per_eV_per_atom_in_ranges_from_the_fermi_level": {"−1.5 to 0 eV": 1.1, "−0.3 to 0 eV": 1.02, "0 to 0.3 eV": 0.6, "0 to 1.5 eV": 0.82}, "shares_at_the_fermi_level_percent": {"Y 4d": 35, "Ta 5d": 25, "Co 3d": 17, "the rest": 23}, "states_at_the_fermi_level_per_eV_per_atom_of_its_element": {"Y 4d": 0.85, "Ta 5d": 0.62, "Co 3d": 0.41}}, "ground_state": {"method": "r²SCAN", "program": "our DFT code", "energy_above_hull_meV_per_atom": 45, "magnetic_order": "none"}, "notes_on_the_results": {"notes": ["Within 1.5 eV of the Fermi level the density of states, per eV and atom and averaged over about 0.1 eV, is highest (2.80) at −1.45 eV. It stays above half of that from −2.48 to −1.32 eV, which reaches beyond those 1.5 eV. Within 1.5 eV of the Fermi level it is lowest (0.33) at +0.50 eV."]}, "run_times": {"this_property": ["Our DFT code, r²SCAN single point with density of states (6 atoms, 384 k-points, 2,475-point k-mesh for the density of states): 26 s on 4 vCPUs (AMD EPYC)."]}}